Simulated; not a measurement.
{"material": "amorphous C₅₂Si₃₆H₁₂ at 2.365 g/cm³", "nominal_atomic_percent": {"C": 52.0, "H": 12.0, "Si": 36.0}, "how_its_cells_were_made": "Learned potentials (NEPs) cooled 6 melts of about 110 atoms (starting temperature 3500 to 3800 K) at 7.6 to 33 K/ps, at the stated density. Of several coolings of each, the amorphous one of lowest energy was annealed by the learned potential PET-MAD. The amorphous ones were 1 from NEP89 and 5 from the NEP fitted to PBEsol. VASP, in r²SCAN+rVV10 without spin, then relaxed each glass's atoms at 0 K. Springs hindered gas molecules from forming while it was hot. The density is an input. So fast a quench leaves far more dangling bonds than a real film has, and the composition may really crystallise or unmix.", "cells": 6, "density": {"method": "It's an input.", "g_per_cm3": 2.37}, "pressure": {"method": "The static pressure at that density, in r²SCAN+rVV10 by our DFT code.", "known_error": "It was within 1.5 GPa of VASP's in 19 films. It depends on the quench, and isn't a prediction of a deposited film's stress.", "gpa": -5.8}, "thermal_conductivity": {"method": "Calculated by the harmonic theory of Allen and Feldman, in r²SCAN+rVV10 without spin, by our plane-wave PAW DFT code. That relaxed each cell's atoms again at its volume, to 0.003 eV/Å, and found its force constants by perturbation theory, at 500 eV and the k-point (¼, ¼, ¼). They were interpolated to 4×4×4 wavevectors, with the long-ranged forces of the Born charges. Those forces are left out in cells 1, 3, 4 and 6, where the filled and empty levels at that k-point, which may be a defect's, lie within 0.5 eV, and the levels there are smeared by 0.05 eV. A mode's diffusivity sums its couplings to the others by the heat flux, and we gave that sum's delta function a Gaussian's standard deviation of 1.7 to 1.8 meV, which is four spacings of the lower half of the modes. The modes have Bose–Einstein statistics, and the structure is frozen at every temperature. Anharmonicity, the long free paths of sound waves, any electrons' heat and a film's interfaces are left out.", "known_error": "It failed its check, and can read far too low. For 17 films of silicon nitride, silicon and carbon at room temperature, it gave a median 0.7 of the measured value, and 0.4 to 1.0 for eight in ten. It told them apart no better than one constant does. Hydrogenated silicon came out at a third of the measured value, and a bulk diamond-like carbon at under a tenth. Three carbon films read 0.8 to 1.5 at room temperature, and 0.4 to 0.9 at 100 K.", "numerical_tests": "In tests on ten networks' cells, more k-points moved the value at 300 K by 1% or less, and the Born charges' forces by up to 3%. Twice the atoms raised silicon's by 11%. VASP's force constants, with our own sum, agreed within about 1% in one cell.", "cautions": ["Some of these results are doubtful; see the notes after them."], "at_300_k_w_per_m_k": 1.05, "its_standard_error_over_the_cells": 0.01, "by_cell_at_300_k_w_per_m_k": {"1": 1.08, "2": 1.08, "3": 1.05, "4": 1.03, "5": 1.02, "6": 1.01}, "thermal_diffusivity_at_300_k_mm2_per_s": 0.552, "by_temperature_w_per_m_k": {"100 K": 0.428, "150 K": 0.67, "200 K": 0.843, "250 K": 0.962, "300 K": 1.05, "400 K": 1.15, "500 K": 1.2, "600 K": 1.24}, "notes_on_the_results": {"cautions": ["In cells 3 and 5, halving or doubling the Gaussian changes the value at 300 K by 10 to 11%.", "In every cell, halving or doubling the Gaussian changes the value at 100 K by 20 to 25%."]}}, "minimum_thermal_conductivity": {"method": "Cahill and Pohl's formula, for comparison, with the speeds of sound from Voigt's averages of VASP's r²SCAN+rVV10 elastic constants. For those a learned potential proposed how the ions follow a strain.", "known_error": "For 17 films, the value at 300 K was a median 0.75 of the measured one, and 0.55 to 1.5 for eight in ten. It told them apart no better than one constant does.", "longitudinal_and_transverse_speeds_km_per_s": [9.61, 6.02], "at_300_k_w_per_m_k": 1.6, "at_high_temperature_w_per_m_k": 2.4}, "thermodynamics": {"method": "Our harmonic sums over the same r²SCAN+rVV10 modes of our DFT code, at constant volume.", "known_error": "They weren't checked against measurements. They leave out anharmonicity, expansion, the glass transition and the configurational entropy.", "heat_capacity_j_per_g_k": {"100 K": 0.17, "150 K": 0.346, "200 K": 0.518, "250 K": 0.671, "300 K": 0.8, "400 K": 0.992, "500 K": 1.12, "600 K": 1.2}, "vibrational_entropy_at_300_k_j_per_k_and_mole_of_atoms": 9.27, "zero_point_energy_mev_per_atom": 129.0}, "vibrations": {"method": "Our sums over the same harmonic r²SCAN+rVV10 modes and Allen–Feldman diffusivities of our DFT code, with the cells pooled. A participation ratio is 1 where all atoms share a mode's energy equally.", "known_error": "They weren't checked against measurements. In four cells of various glasses, VASP's wavenumbers agreed within about 5 cm⁻¹ (root mean square). So small a cell describes the lowest band poorly, and overstates a localised mode's participation ratio.", "columns": ["per cent of the modes", "their mean diffusivity in mm²/s", "per cent of the conductivity at 300 K", "their mean participation ratio at Γ", "per cent of the infrared intensity at Γ, by the Born charges of cells 2 and 5"], "by_wavenumber_per_cm": {"0 to 200": [5.7, 1.639, 30.9, 0.36, 0.3], "200 to 400": [23.9, 0.684, 47.2, 0.38, 3.3], "400 to 600": [20.8, 0.361, 16.8, 0.36, 11.1], "600 to 800": [21.6, 0.128, 4.1, 0.21, 47.1], "800 to 1000": [15.2, 0.061, 0.9, 0.1, 25.7], "1000 to 1200": [5.5, 0.012, 0.0, 0.04, 5.9], "1200 to 1400": [2.2, 0.003, 0.0, 0.03, 3.0], "1400 to 1600": [1.1, 0.004, 0.0, 0.03, 2.0], "1800 to 2000": [0.1, 0.0, 0.0, 0.02, 0.0], "2000 to 2200": [0.2, 0.0, 0.0, 0.01, 0.9], "2200 to 2400": [0.2, 0.0, 0.0, 0.01, 0.2], "2800 to 3000": [1.6, 0.0, 0.0, 0.01, 0.3], "3000 to 3200": [2.1, 0.0, 0.0, 0.01, 0.2]}}, "run_times": ["r²SCAN+rVV10 relaxation, perturbation theory and Allen–Feldman sums in our DFT code, 4 runs (107 to 112 atoms): 522 to 563 s each on 16 vCPUs (AMD EPYC).", "r²SCAN+rVV10 relaxation, perturbation theory with a field and Allen–Feldman sums in our DFT code, 2 runs (107 to 112 atoms): 672 to 732 s each on 16 vCPUs (AMD EPYC, Intel Xeon)."]}